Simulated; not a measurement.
{"formula": "Ba2Cd2O2TeS", "space_group": "P3m1", "property": "refractive index and optical absorption", "method": {"name": "r²SCAN+rVV10 by independent particles, moved to HSE06's gap, without excitons, local fields, phonons or spin–orbit coupling", "program": "dft", "known_error": "In our tests on 54 crystals with direct gaps over 1.2 eV, it missed the refractive index measured below the gap by 3% on average, while Abbe numbers were about a quarter too high, and absorption near the edge was often only half the measured."}, "notes": ["If p, d or f levels of Te form a band edge, spin–orbit coupling mixes them, which can brighten a weak or forbidden transition, though not one that parity forbids, and can shrink the spread between polarisations.", "The onsets share the error of HSE06's gap. In our tests on 150 semiconductors to which it gave 1 to 4 eV, HSE06 missed the measured gap by 0.3 eV on average, and was up to about 1 eV too narrow in ionic ones.", "The remaining notes are on the crystal's structure and ground state.", "The gap of an oxide of Zn, Cd, In or tetravalent Sn in r²SCAN+rVV10 is often half the real one.", "With spin–orbit coupling a gap in r²SCAN+rVV10 is usually too narrow, so it needn't be nearer the real one than the gap without."], "caution": "Some of these results are doubtful; see the notes after them.", "values": {"refractive_index_at_long_wavelengths": 2.25, "electronic_permittivity": 5.08, "refractive_index_at_589_nm": 2.39, "refractive_index_at_589_nm_by_polarisation": {"across c": 2.44, "along c": 2.28}, "birefringence_at_long_wavelengths": 0.136, "birefringence_at_589_nm": 0.165, "abbe_number": null, "onset_of_direct_absorption_at_1_per_μm_eV": 2.79, "onset_above_band_gap_eV": 1.26, "onset_of_direct_absorption_at_10_per_μm_eV": 3.15, "direct_absorption_at_589_nm_per_μm": 0.18, "efficiency_of_an_ideal_solar_cell_0.5_μm_thick_by_direct_absorption_percent": 9.3}, "structure": {"cell": {"a": 4.328, "c": 12.614}, "sites": [["Ba", "1a", 0, 0, 0], ["Ba", "1b", "1/3", "2/3", 0.4692], ["Cd", "1c", "2/3", "1/3", 0.2499], ["Cd", "1c", "2/3", "1/3", 0.7817], ["O", "1c", "2/3", "1/3", 0.418], ["O", "1c", "2/3", "1/3", 0.9499], ["Te", "1a", 0, 0, 0.6834], ["S", "1b", "1/3", "2/3", 0.1865]], "relaxed_in": "r²SCAN+rVV10", "starting_structure": "a calculated one from the Open Quantum Materials Database"}, "ground_state": {"method": "r²SCAN+rVV10", "program": "dft", "energy_above_hull_meV_per_atom": 11, "magnetic_order": "none"}, "notes_on_the_results": {"notes": ["Every transition is moved up by 0.47 eV, which makes the least direct gap 1.53 eV, as in HSE06. That is also its band gap.", "The transition across r²SCAN+rVV10's least direct gap, at Γ, is weak: its Kane energy 2|p|²/m is 0.27 eV, as a mean over polarisations (0.41 across c and 0.00 along c). That is summed over the 2 transitions within about 0.03 eV of the lowest. The first transition at that point whose mean Kane energy is 1 eV or more lies 1.50 eV higher.", "Direct absorption that is under 1 per μm, but can still matter in a thick piece, begins at the least direct gap of 1.53 eV.", "Some polarisation reaches 1 per μm at 2.54 eV, and at 3.01 eV all of them do, a spread of 0.46 eV. By axis, it is first reached at 3.01 eV across c and 2.54 eV along c.", "Up to 9 eV, the mean ε₂, smoothed by 0.1 eV, has peaks of 7.0 at 4.9 eV and 8.5 at 5.8 eV.", "Light of 589 nm lies above the direct gap, so the index there is the real part of a complex one, which we haven't tested and which can change fast with the wavelength. The mean index rises by 0.1428 from 656 to 486 nm, for an Abbe number of 9.7, which doesn't count, since the crystal absorbs at or near those wavelengths.", "Sunlight (AM1.5G) offers 28.0 mA/cm² above the band gap of 1.53 eV, of which a film 500 nm thick on a mirror, with no reflection at its front, absorbs 8.4. With only the radiative loss of a perfect absorber with that gap, a film's efficiency would be 9.3%.", "Spin–orbit coupling, which is left out, narrows the least direct gap by 0.30 eV, and may move the onsets by as much. The absorption at 589 nm could then be much stronger. A solar cell's efficiency could be far from this one."]}, "run_times": {"this_property": ["HSE06 single point with band energies (8 atoms, 144 k-points, bands at 1 k-point): 21 s on 16 vCPUs (AMD EPYC).", "r²SCAN+rVV10 single point with independent-particle optics (8 atoms, 144 k-points, 95 bands, k·p interpolation between the k-points): 57 s on 4 vCPUs (Intel Xeon).", "r²SCAN+rVV10 single point with independent-particle optics (8 atoms, 144 k-points, 1 k-point for the optics, 23 empty bands): 68 s on 4 vCPUs (Intel Xeon).", "Together these used 14 vCPU-minutes."]}}